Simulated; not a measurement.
{"formula": "RbAlVF6", "space_group": "Imma", "property": "phonon spectrum", "method": {"name": "harmonic phonons by finite displacements in r²SCAN+U", "program": "Our DFT code for the forces and phonopy 4.13 for the interpolation, with our own scripts for the force constants and sums", "known_error": "In our tests of r²SCAN, 11 of 136 crystals with a measured structure had an imaginary mode, and in 7 crystals whose lowest mode was at 20i to 73i cm⁻¹, VASP's lay within 9 cm⁻¹ of it."}, "notes": ["The force constants are from frozen waves at 5 distinct wavevectors, on a superlattice that is at least 14 Å across.", "The LO–TO splitting is from Born charges and ε∞ found by perturbation theory in our DFT code with PBEsol+U, on the crystal as relaxed in PBEsol+U, with a U of 2.4 eV on V, so the longitudinal modes and the highest frequency are less sure than the rest.", "The optical frequencies at Γ are without the shift of the longitudinal modes.", "The zone's boundary is listed only where a wave doubles the cell.", "The dispersion's lines are in the reciprocal axes of the conventional cell, and run from Γ up to the wave that doubles the primitive cell. A point with * is interpolated, which is least sure for the lowest branches, and can make a real mode imaginary. At ζ = 0 the longitudinal modes have their shift for that direction.", "A negative frequency is an imaginary one.", "Wavevectors q are in the reciprocal axes of the conventional cell.", "The remaining notes are on the crystal's structure and ground state.", "In our tests on five chlorides and bromides, the gap in r²SCAN with a U was up to 1.5 eV too narrow. We have tested no fluoride, whose gap may be several eV too narrow.", "r²SCAN+U can choose the wrong magnetic order, or give one to a crystal that really has none."], "caution": "Some of these results are doubtful; see the notes after them.", "structure": {"cell": {"a": 7.102, "b": 7.259, "c": 9.996}, "sites": [["Rb", "4e", 0, 0.25, 0.6143], ["Al", "4c", 0.25, 0.25, 0.25], ["V", "4a", 0, 0, 0], ["F", "4e", 0, 0.25, 0.2835], ["F", "4e", 0, 0.25, 0.9021], ["F", "16j", 0.2237, 0.075, 0.1249]], "relaxed_in": "r²SCAN+U (U = 1 eV on V)", "starting_structure": "a calculated one from the Alexandria database"}, "values": {"has_imaginary_modes": true, "most_imaginary_frequency_cm-1": -31, "most_imaginary_at": "q = (0, 0, 1)", "highest_frequency_cm-1": 706, "optical_frequencies_at_gamma_cm-1": [31, 32, 48, 51, 53, 60, 73, 91, 120, 150, 153, 153, 154, 156, 156, 158, 192, 194, 208, 226, 241, 248, 256, 261, 271, 282, 288, 319, 327, 328, 333, 351, 374, 392, 421, 428, 430, 446, 446, 453, 462, 466, 516, 582, 590, 610, 611, 623, 624, 651, 656], "highest_longitudinal_frequency_at_gamma_cm-1": 702, "frequencies_at_zone_boundary_cm-1": {"q = (0, 0, 1)": [-31, 14, 40, 46, 58, 60, 60, 62, 96, 98, 103, 108, 122, 124, 137, 145, 154, 162, 179, 211, 218, 218, 218, 222, 255, 265, 267, 269, 304, 316, 325, 338, 345, 357, 360, 378, 379, 401, 402, 417, 435, 439, 443, 458, 471, 482, 584, 599, 607, 610, 656, 659, 665, 702], "q = (1/2, 1/2, 0)": [14, 14, 36, 36, 52, 52, 60, 60, 97, 97, 108, 108, 139, 139, 147, 147, 160, 160, 174, 174, 194, 194, 232, 232, 264, 264, 299, 299, 315, 315, 321, 321, 332, 332, 356, 356, 384, 384, 446, 446, 448, 448, 472, 472, 488, 488, 526, 526, 622, 622, 652, 652, 690, 690], "q = (0, 1/2, 1/2)": [18, 35, 39, 48, 54, 65, 68, 72, 73, 86, 104, 105, 116, 128, 136, 143, 144, 162, 189, 195, 197, 216, 234, 240, 246, 253, 269, 278, 315, 315, 329, 329, 329, 336, 353, 367, 368, 388, 411, 445, 446, 453, 454, 468, 479, 513, 582, 593, 609, 612, 624, 655, 656, 702], "q = (1/2, 0, 1/2)": [35, 39, 41, 54, 56, 63, 64, 71, 74, 79, 107, 112, 121, 122, 131, 142, 178, 186, 186, 187, 193, 197, 230, 233, 248, 257, 282, 294, 304, 306, 318, 329, 340, 343, 355, 383, 399, 406, 421, 424, 444, 456, 467, 468, 483, 492, 525, 529, 618, 622, 640, 660, 690, 699]}, "dispersion_cm-1": {"(ζ, 0, 0)": {"ζ = 0": [0, 0, 0, 32, 48, 51, 53, 60, 67, 73, 91, 120, 150, 153, 153, 154, 156, 156, 158, 194, 194, 208, 226, 241, 248, 256, 261, 271, 282, 288, 319, 327, 328, 350, 351, 374, 392, 421, 428, 445, 446, 453, 462, 466, 489, 516, 582, 590, 611, 611, 624, 633, 651, 702], "ζ = 1/2*": [31, 40, 49, 49, 53, 58, 65, 82, 84, 85, 90, 99, 112, 126, 149, 152, 155, 181, 186, 192, 212, 217, 221, 223, 230, 262, 276, 298, 302, 310, 322, 330, 339, 343, 351, 387, 398, 402, 426, 435, 444, 451, 453, 466, 495, 500, 518, 541, 610, 611, 646, 665, 686, 703], "ζ = 1": [-31, 14, 40, 46, 58, 60, 60, 62, 96, 98, 103, 108, 122, 124, 137, 145, 154, 162, 179, 211, 218, 218, 218, 222, 255, 265, 267, 269, 304, 316, 325, 338, 345, 357, 360, 378, 379, 401, 402, 417, 435, 439, 443, 458, 471, 482, 584, 599, 607, 610, 656, 659, 665, 702]}, "(0, ζ, 0)": {"ζ = 0": [0, 0, 0, 31, 32, 48, 53, 60, 73, 76, 91, 120, 150, 153, 153, 153, 156, 156, 158, 192, 201, 208, 228, 241, 248, 256, 261, 278, 282, 288, 319, 327, 328, 333, 351, 374, 392, 421, 428, 430, 446, 453, 460, 466, 481, 516, 582, 590, 611, 623, 624, 651, 656, 684], "ζ = 1/2*": [15, 36, 38, 52, 54, 62, 67, 69, 84, 85, 96, 100, 126, 135, 136, 139, 148, 154, 180, 194, 215, 220, 228, 231, 246, 247, 273, 298, 313, 317, 325, 330, 332, 337, 342, 352, 366, 410, 411, 434, 445, 457, 461, 473, 475, 489, 580, 594, 616, 618, 652, 655, 656, 678], "ζ = 1": [-31, 14, 40, 46, 58, 60, 60, 62, 96, 98, 103, 108, 122, 124, 137, 145, 154, 162, 179, 211, 218, 218, 218, 222, 255, 265, 267, 269, 304, 316, 325, 338, 345, 357, 360, 378, 379, 401, 402, 417, 435, 439, 443, 458, 471, 482, 584, 599, 607, 610, 656, 659, 665, 702]}, "(0, 0, ζ)": {"ζ = 0": [0, 0, 0, 31, 32, 48, 51, 60, 73, 77, 91, 120, 150, 153, 153, 153, 156, 156, 158, 192, 194, 220, 226, 242, 248, 256, 261, 271, 282, 288, 319, 327, 333, 338, 351, 374, 414, 421, 428, 430, 445, 446, 453, 462, 466, 516, 582, 591, 611, 623, 624, 651, 656, 695], "ζ = 1/2*": [20, 20, 40, 43, 51, 56, 64, 65, 71, 97, 99, 109, 119, 133, 138, 146, 155, 169, 171, 193, 215, 226, 233, 235, 240, 248, 264, 274, 295, 319, 321, 329, 340, 341, 348, 367, 412, 412, 418, 426, 429, 444, 449, 461, 475, 485, 582, 596, 615, 617, 642, 654, 657, 698], "ζ = 1": [-31, 14, 40, 46, 58, 60, 60, 62, 96, 98, 103, 108, 122, 124, 137, 145, 154, 162, 179, 211, 218, 218, 218, 222, 255, 265, 267, 269, 304, 316, 325, 338, 345, 357, 360, 378, 379, 401, 402, 417, 435, 439, 443, 458, 471, 482, 584, 599, 607, 610, 656, 659, 665, 702]}}, "density_of_states": {"bin_width_cm-1": 40, "percent_of_modes": [5, 11, 7, 9, 6, 7, 5, 7, 9, 4, 5, 8, 3, 2, 2, 4, 4, 3], "percent_imaginary": 0.1}, "mean_frequency_cm-1": null, "zero_point_energy_meV_per_atom": null, "vibrational_entropy_J_per_K_mol_atoms": null, "isochoric_heat_capacity_J_per_K_mol_atoms": null}, "ground_state": {"method": "r²SCAN+U", "program": "our DFT code", "energy_above_hull_meV_per_atom": 0, "magnetic_order": "antiferromagnetic"}, "notes_on_the_results": {"notes": ["There are imaginary modes at 1 of the 5 wavevectors that were calculated. The lowest calculated mode is 31i cm⁻¹ at the zone-boundary point q = (0, 0, 1). It has 80% of its kinetic energy on F and 18% on V. F moves furthest. So the crystal would distort at 0 K, unless zero-point motion prevents it. Heat can make such a structure stable, which harmonic phonons can't show.", "The sums over the modes don't count as values, since they need every mode to be real. With every imaginary mode taken as a real one of the same size, the sums over the zone give a mean frequency of 298 cm⁻¹, a zero-point energy of 55.3 meV per atom, and at 298 K an entropy of 25.9 and a heat capacity of 20.3 J/(K·mol of atoms). The lowest gap in the spectrum runs from 599 to 607 cm⁻¹.", "The forces are those of its calculated antiferromagnetic order at 0 K."]}, "run_times": {"this_property": ["Our DFT code, r²SCAN+U single point, 77 runs (spin-polarised): from 21 s (18 atoms, 4×4×4 k-mesh) to 88 s (36 atoms, 32 k-points) on 16 vCPUs, summing to 66 min.", "Our DFT code, PBEsol+U single point (18 atoms, 48 k-points, spin-polarised): 27 s on 4 vCPUs (Intel Xeon).", "Our DFT code, PBEsol+U single point (18 atoms, 144 k-points, spin-polarised): 17 s on 16 vCPUs (Intel Xeon).", "Our DFT code, PBEsol+U relaxation (18 atoms, 48 k-points, spin-polarised, 6 steps): 11 s on 16 vCPUs (Intel Xeon).", "Our DFT code, PBEsol+U single point with band energies, 2 runs (18 atoms, 144 k-points, spin-polarised): 31 s (bands at 30 k-points) and 41 s (bands at 79 k-points) on 16 vCPUs (Intel Xeon).", "Our DFT code, PBEsol+U DFPT permittivity and Born charges with their ground state (18 atoms, 4×4×4 k-mesh, further k-points of its own for the field's response, spin-polarised): 93 s on 16 vCPUs (Intel Xeon).", "phonopy, phonon spectrum and thermal properties from given force constants (18 atoms): 14 s on 4 vCPUs (Intel Xeon).", "phonopy, phonon density of states from given force constants (18 atoms): 5 s on 4 vCPUs (Intel Xeon).", "phonopy, phonon dispersion from given force constants (18 atoms): 2 s on 4 vCPUs (Intel Xeon).", "Together these used 18 vCPU-hours."]}}